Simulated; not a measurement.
{"material": "amorphous Ge₃₀Sb₈Se₃₅Te₂₇", "nominal_atomic_percent": {"Ge": 30.0, "Sb": 8.0, "Se": 35.0, "Te": 27.0}, "how_its_cells_were_made": "A learned potential (a NEP) cooled 6 melts of about 100 atoms (starting temperature 1200 K) at 0.7 K/ps, under 0.3 GPa, and another, PET-MAD, annealed them. VASP, in r²SCAN+rVV10 without spin, then relaxed each glass's atoms and volume at 0 K. The melts were cooled under a load, which was chosen to bring six trial glasses near their measured densities. So fast a quench leaves more disorder than a real glass has, and the composition may really crystallise or unmix.", "cell": "Number 5 of 6. One cell's values scatter about the glass's.", "atoms_in_the_cell": {"Ge": 30, "Sb": 8, "Se": 35, "Te": 27}, "structure": {"method": "A learned potential's quench, last relaxed in r²SCAN+rVV10 by our DFT code.", "cubic_cell_side_angstrom": 14.514, "positions_angstrom": {"Ge": [[8.6, 5.36, 0.84], [6.88, 8.32, 6.61], [3.24, 9.33, 10.5], [1.73, 7.0, 2.8], [10.65, 13.77, 4.26], [6.18, 12.34, 1.52], [8.17, 14.06, 6.3], [5.9, 12.04, 5.81], [11.44, 5.22, 6.62], [3.55, 1.21, 6.84], [13.72, 9.64, 2.41], [8.96, 5.66, 6.76], [10.73, 0.1, 10.0], [11.47, 11.73, 8.32], [12.89, 1.44, 13.09], [10.72, 6.91, 13.17], [3.11, 9.64, 4.26], [1.69, 10.92, 0.86], [0.7, 4.43, 7.38], [2.37, 13.38, 0.43], [0.22, 10.5, 8.78], [12.89, 2.27, 4.84], [2.75, 12.81, 7.66], [1.45, 2.65, 13.36], [11.81, 3.99, 10.17], [7.77, 13.18, 9.86], [5.86, 6.03, 4.36], [4.77, 12.49, 12.46], [13.56, 4.95, 11.83], [5.85, 4.1, 5.94]], "Sb": [[12.87, 13.62, 1.1], [4.8, 5.66, 1.83], [12.77, 8.34, 5.92], [4.37, 1.7, 10.99], [11.08, 8.14, 9.59], [2.45, 6.73, 12.87], [8.4, 9.38, 1.11], [4.7, 4.9, 8.28]], "Se": [[3.67, 10.9, 6.59], [9.86, 12.26, 5.86], [11.93, 6.1, 4.54], [12.92, 7.21, 12.39], [14.16, 7.37, 1.72], [7.51, 6.77, 8.37], [12.74, 13.49, 13.07], [4.63, 14.16, 8.34], [4.73, 7.67, 5.86], [14.46, 4.39, 14.01], [1.8, 8.74, 8.6], [2.61, 13.65, 12.56], [12.95, 14.39, 4.6], [1.67, 14.39, 6.25], [13.56, 11.13, 6.84], [7.26, 10.49, 7.33], [4.43, 13.95, 1.62], [1.53, 7.74, 5.02], [2.84, 3.03, 8.27], [11.51, 2.82, 6.77], [9.17, 1.02, 4.54], [13.68, 10.78, 0.32], [0.53, 3.11, 5.23], [10.85, 6.08, 0.87], [12.58, 13.93, 8.77], [2.48, 4.76, 2.68], [1.41, 12.39, 9.59], [8.82, 0.66, 8.66], [8.11, 3.5, 6.39], [9.8, 12.86, 11.24], [7.15, 7.23, 0.41], [12.96, 6.19, 8.15], [10.48, 8.86, 7.15], [10.95, 1.97, 11.5], [8.23, 4.06, 2.8]], "Te": [[7.8, 3.77, 13.49], [0.98, 1.11, 0.96], [9.22, 5.49, 11.63], [8.07, 14.14, 1.27], [6.48, 0.06, 12.0], [0.94, 11.29, 3.5], [6.4, 3.2, 9.73], [12.78, 10.35, 10.52], [1.26, 5.55, 10.6], [5.03, 11.21, 10.13], [4.9, 1.97, 4.78], [8.66, 9.43, 10.82], [3.96, 3.4, 13.32], [4.69, 7.29, 11.22], [6.28, 2.84, 1.63], [13.81, 2.53, 8.89], [3.59, 8.37, 1.57], [8.3, 7.17, 4.62], [11.52, 9.82, 3.72], [11.13, 1.51, 1.09], [10.11, 9.53, 13.17], [6.22, 10.69, 14.01], [6.35, 10.6, 3.47], [1.61, 9.49, 12.49], [12.35, 3.44, 2.59], [10.19, 12.41, 1.91], [0.68, 1.37, 11.12]]}}, "density": {"method": "The volume that VASP's r²SCAN+rVV10 gave after the learned potential's quench.", "known_error": "It was about 4% under the measured density in 32 chalcogenide glasses and films.", "g_per_cm3": 5.08}, "thermal_conductivity": {"method": "Calculated by the harmonic theory of Allen and Feldman, in r²SCAN+rVV10 without spin, by our plane-wave PAW DFT code. That relaxed the cell's atoms again at its volume, to 0.003 eV/Å, and found its force constants by perturbation theory, at 300 eV and Γ. They were interpolated to 4×4×4 wavevectors. The long-ranged forces of the Born charges are left out in this cell, where the filled and empty levels at that k-point, which may be a defect's, lie within 0.5 eV, and the levels there are smeared by 0.05 eV. A mode's diffusivity sums its couplings to the others by the heat flux, and we gave that sum's delta function a Gaussian's standard deviation of 0.35 meV, which is four spacings of the lower half of the modes. The modes have Bose–Einstein statistics, and the structure is frozen at every temperature. Anharmonicity, the long free paths of sound waves, any electrons' heat and a film's interfaces are left out.", "known_error": "It usually reads low, and it failed its check on changes. For about 35 chalcogenide glasses and films at room temperature, it gave a median of about 0.75 of the measured value, and 0.6 to 1.15 for eight in ten. Most bulk selenides read about 0.7, as did Ge₂Sb₂Te₅, the best-measured film, while one laboratory's films and two Te-rich glasses mostly read high. It followed the changes among bulk Ge–Ga–Se glasses, but among like tellurides it did worse than assuming none. Other temperatures are unchecked, and many such glasses soften or crystallise below 600 K.", "at_300_k_w_per_m_k": 0.144, "along_x_y_and_z_at_300_k_w_per_m_k": [0.147, 0.156, 0.129], "by_temperature_w_per_m_k": {"100 K": 0.133, "150 K": 0.14, "200 K": 0.142, "250 K": 0.143, "300 K": 0.144, "400 K": 0.145, "500 K": 0.145, "600 K": 0.145}}, "run_times": ["r²SCAN+rVV10 relaxation, perturbation theory and Allen–Feldman sums in our DFT code (100 atoms): 1,184 s on 16 vCPUs (AMD EPYC)."]}